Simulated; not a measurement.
{"formula": "Si2(CN2)N2", "space_group": "Aea2", "property": "point defect", "of": {"defect": "B on C's site"}, "method": {"name": "r²SCAN supercell at one k-point, searched from several starting structures in PBEsol, corrected for its size, and set against HSE06's band edges, with the energies of the states that are stable or nearly so from a larger supercell of 168 atoms", "program": "VASP 6.6.1, with our DFT code for the band edges and the permittivity, and pydefect 0.10.1 for the correction", "known_error": "Twenty-four acceptors' levels were 0.26 eV from measured ones on average, and mostly too deep, and localised holes were up to 0.8 eV too deep; formation energies were 0.5 eV off for Schottky and Frenkel pairs, nearly all in halides, and a like calculation of neutral oxygen vacancies was 0.8 eV off; those tests had no larger supercell, with which 21 acceptors' error fell from 0.22 to 0.16 eV."}, "notes": ["Charges from +1 to −1 were calculated, in a supercell of 84 atoms whose images lie 10.9 Å apart. There, at one mean-value k-point, away from Γ, VASP relaxed ten defect structures with PBEsol, and then, with r²SCAN, the best at each charge that the defect held. A relaxation stops, often at its first step in the second functional, once it is predicted to gain under 4 meV more in the first or 8 meV in the second, and that gain is counted. One that runs out of steps may have up to 50 meV left. The size correction (after Kumagai and Oba) uses a static permittivity of 4.9 to 8.8 by axis.", "The remaining notes are on the crystal's structure and ground state.", "The gap in r²SCAN is typically 20 to 30% too narrow, by our tests."], "caution": "Some of these results are doubtful; see the notes after them.", "structure": {"cell": {"a": 5.469, "b": 13.925, "c": 4.85}, "sites": [["Si", "8b", 0.0971, 0.2023, 0], ["C", "4a", 0, 0, 0.0489], ["N", "8b", 0.0286, 0.0856, 0.0551], ["N", "8b", 0.1257, 0.2281, 0.6543]], "relaxed_in": "r²SCAN", "starting_structure": "a calculated one from the Materials Project"}, "values": {"host_band_gap_eV": 5.77, "stable_charges": [0, -1], "further_charges_may_be_stable": true, "transition_levels": [{"charges": "0/-1", "above_valence_band_eV": 2.29, "below_conduction_band_eV": 3.48, "kind": "hole localised at the defect"}], "formation_energy_with_fermi_level_at_valence_band_top_eV": {"0": 2.48, "-1": 4.77}, "formation_energy_with_fermi_level_in_mid_gap_eV": 1.88, "growth_for_these_energies": {"chemical_potentials_from_elements_at_0_K_eV": {"B": -2.76, "C": 0.0}, "in_equilibrium_with": ["the phases into which the crystal would decompose, in its place", "elemental C", "solid BN from the Materials Project"]}, "unpaired_electrons": {"0": 1, "-1": 0}, "capture_of_a_carrier": {"charge_before": 0, "captures": "electron", "zero_phonon_line_eV": 3.48, "relaxation_energy_eV": 0.63, "mean_phonon_energy_meV": 107, "huang_rhys_factor": 5.9, "classical_barrier_to_nonradiative_capture_eV": 3.2, "emission_peak_if_radiative_eV": 2.85, "emission_width_at_300_K_eV": 0.62}}, "ground_state": {"method": "r²SCAN", "program": "our DFT code", "energy_above_hull_meV_per_atom": 85, "magnetic_order": "none"}, "notes_on_the_results": {"notes": ["Aligned by the mean electrostatic potential, HSE06's valence-band top lies 0.60 eV below r²SCAN's, and its conduction-band bottom 0.24 eV above r²SCAN's, whose gap is 4.93 eV with the supercell's settings. Unless it is said below, a deep level stays put while those edges move, so its depth changes by that edge's shift.", "With r²SCAN, VASP also relaxed the states that are stable or nearly so in a larger supercell, of 168 atoms whose images lie 13.9 Å apart, and corrected them likewise. That changed their energies by −0.01 eV at 0 with the hole trapped and +0.04 eV at −1. The results include those changes, while the structures, the relaxation that follows a capture and any other state's energy are the first cell's. Counting from the valence-band top, the first cell alone gave (0/−1) at 2.24 eV.", "At the level (0/−1) the hole is localised on and around one N (one with 1 B and 1 Si neighbours). Its energy is taken from the orbital that it empties, in the distorted cell with that orbital filled, since r²SCAN would spread it out, and moves with the valence-band top from r²SCAN to HSE06. It isn't known whether the defect can turn positive, since no starting structure put a second hole into the first one's distortion.", "At a charge of −1, it has 2 N at 1.30 Å, where C had 2 N at 1.20 Å. At a charge of 0 the defect has the localised hole. 43% of its orbital is on one N, with 42% on another N nearby. The first N's bond to B, of 1.30 Å, hardly changes, and its bond to Si, of 1.61 Å, lengthens by 0.06 Å.", "By these energies the crystal can't form from N₂ at 1000 K and 1 bar (−1.03 eV for N), so, of the growths that its competing phases allow, the one that needs the least of that gas is taken, whether or not it is the best. These energies put the crystal 82 meV per atom above its competing phases of other formulas, so it is taken as level with them, which narrows the chemical potentials' range or fixes them.", "At a charge of 0 the defect can capture an electron from the conduction-band bottom, which frees 3.48 eV. The atoms then move, by 1.1 amu^½ Å in mass-weighted distance, and give 0.63 eV to phonons, so the emission peaks at 2.85 eV. Of that relaxation, 0.27 eV is the correction for the cell's size, mostly for the ions' polarisation beyond it. The motion and its forces are only those within the cell. By the forces that set off that motion, the phonons' mean energy is 107 meV, and so the Huang–Rhys factor is 5.9. That makes the band 0.61 eV wide at half its height in the cold, and 0.62 eV at 300 K. The two states' parabolas cross 3.2 eV up, which is the classical barrier to capture without light. Any error in HSE06's gap passes into these energies. Stiff modes rule the phonons' mean energy, so the Huang–Rhys factor is a lower bound. The electron is taken from its band's edge, though by this method it first traps itself in this crystal, by 1.38 eV, which would lower the zero-phonon line by as much. In our tests in GaN, this method's emission peaks were 0.15 to 0.9 eV too low.", "By this method a hole also traps itself in the perfect crystal, by 0.30 eV, so no more than the rest of its depth binds it to the defect.", "With the Fermi level less than 1.00 eV below the conduction-band bottom its energy is below zero, so it would form until it had pushed the Fermi level back. No growth is in equilibrium with so unstable a crystal. Its own atoms' chemical potentials are on average 0.08 eV higher than those that are used, and one element's may be many times that, which would shift the formation energies, but not the levels.", "Only the nearest neighbours are listed, so longer bonds may be left out. HSE06 often makes so wide a gap too narrow, by a few tenths of an eV or, in the widest, by over 2 eV, so levels may lie further from one edge or both than is given, and one just inside the true gap may be missed. The edges' error also passes into the formation energies of charged states, and of those with a shallow or localised carrier.", "The functionals r²SCAN, HSE06 and DD-RSH-CAM agree that this defect can turn negative (an acceptor level), but not on whether it can also turn positive (a donor level): in r²SCAN and HSE06 it is stable at a charge of 0 and −1; in DD-RSH-CAM at +1, 0 and −1. A level counts here however deep it is, and needn't dope the crystal. Further charges may be stable in each. The one level that can be compared is (0/−1): r²SCAN, HSE06 and DD-RSH-CAM put it 40%, 28% and 35% of the way up their gaps, and differ by 12% of the gap. These results aren't independent: each hybrid starts from r²SCAN's structures and spins and tries no other charge, and r²SCAN takes HSE06's band edges.", "Across a series of dopants on C's site in this crystal, r²SCAN, HSE06 and DD-RSH-CAM only partly agree on the trend of the levels that all three give as values. Among 9 dopants, 21 pairs of those levels have the same charges and lie at least 5% of the gap apart in some functional, and all three put 16 of these pairs in the same order. That leaves out any level that one of them doesn't settle, on which they may agree less. On whether a dopant can turn positive, negative, both or neither anywhere in the gap, they agree for 4 of the 6 whose stable charges all three give."]}, "run_times": {"this_property": ["Our DFT code, r²SCAN single point (14 atoms, 75 k-points): 8 s on 4 vCPUs (AMD EPYC).", "Our DFT code, HSE06 single point with band energies (14 atoms, 36 k-points, bands at 5 k-points): 26 s on 16 vCPUs (AMD EPYC).", "Our DFT code, r²SCAN single point with band energies (14 atoms, 144 k-points, bands at 4 k-points): 12 s on 4 vCPUs (AMD EPYC).", "Our DFT code, r²SCAN DFPT Γ-point phonons, permittivity and Born charges with their ground state (14 atoms, 75 k-points, further k-points of its own for the field's response): 12 s on 16 vCPUs (AMD EPYC).", "pydefect, finite-size charge corrections, 16 runs: 2 to 4 s each on 4 vCPUs, summing to 42 s.", "Its runs, timed or not, include those on the perfect crystal, and any on an element, but not those behind its hull of competing phases."]}}